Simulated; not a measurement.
{"formula": "La8As4PS3", "space_group": "R-3m", "property": "Bader charges", "method": {"name": "r²SCAN+rVV10, with Bader's analysis of the density", "program": "our DFT code", "known_error": "In our tests on over 100 crystals, our DFT code's and VASP's mean charges of an element differed by 0.01 e in the median, and by about 0.3 e at most, in perchlorates, where our DFT code's match a calculation with all the electrons."}, "notes": ["A Bader charge is not an oxidation state: in a salt it's usually smaller, and in an alloy it also counts how the atoms share the space.", "Our own script averages the atoms' charges, and gives any maximum of the density on a bond between two like atoms of a non-metal or metalloid to those atoms.", "Electrons between the atoms, as in an electride, count as an atom's unless the density has a maximum there."], "structure": {"cell": {"a": 8.562, "c": 20.878}, "sites": [["La", "6c", 0, 0, 0.2499], ["La", "18h", 0.1655, 0.8345, 0.5824], ["As", "3a", 0, 0, 0], ["As", "9e", 0.5, 0, 0], ["P", "3b", 0, 0, 0.5], ["S", "9d", 0.5, 0, 0.5]], "relaxed_in": "r²SCAN+rVV10", "starting_structure": "a calculated one from the Alexandria database"}, "values": {"mean_charges_e": {"La": 1.65, "As": -1.74, "P": -1.81, "S": -1.48}, "mean_basin_volumes_Å3": {"La": 22.8, "As": 34.3, "P": 32.7, "S": 29.9}}, "ground_state": {"method": "r²SCAN+rVV10", "program": "our DFT code", "energy_above_hull_meV_per_atom": 5, "magnetic_order": "none"}, "run_times": {"this_property": ["Our DFT code, r²SCAN+rVV10 single point with Bader charges (16 atoms, 8×8×8 k-mesh): 31 s on 16 vCPUs (AMD EPYC)."]}}